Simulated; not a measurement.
{"series": "Guests on O's site in SnO (P4/nmm)", "what_changes": "the guest", "about": "These values are gathered from the members' own records, and the series may have further members that aren't given here. A pair of members is compared in the methods that have both. The methods disagree on it if two put it in opposite orders, each by more than any stated margin, and it's otherwise too close to tell if one is within that margin. Signs are counted likewise. A percentage is null where the mean size is within the margin. Agreement between methods doesn't show that they're right.", "quantities": [{"quantity": "the donor level, at which it stops being positive, in eV below the conduction-band bottom", "methods_and_checks": ["Each member is one guest atom in a supercell at one k-point, corrected for the cell's size, and usually by a larger cell in r²SCAN, which in narrow gaps has four. With VASP its structures were searched for in PBEsol and relaxed in r²SCAN, with rVV10 where that is named. The hybrids HSE06 and DD-RSH-CAM, in our DFT code, start mainly from those and from each other's, and r²SCAN's levels are set against HSE06's band edges, so the three aren't independent. Spin–orbit coupling is left out. Where an element has several sites, members may be on different ones. A value that isn't settled is left out, and the members' own records have further doubts. On 104 measured levels r²SCAN was 14% of the gap off on average, which passed our mark. It missed on 3d metals on a site and in Ge. On 105 measured levels HSE06 was 13% of the gap off on average, which passed our mark. It missed on 3d metals on a site, on interstitials and in Ge. On 98 measured levels DD-RSH-CAM was 16% of the gap off on average, which passed our mark. It missed on 3d metals on a site, on interstitials, in Ge, on single acceptors, on interstitial hydrogen and on 3d metals. The tests of the method as it's run here weren't blind: the calculation, and our rules for which values count, were refined after results on those cases had been seen, though nothing was fitted to them. In earlier blind tests against measurement, all three passed our mark on hydrogen and missed it on single donors, and r²SCAN passed it on 3d metals and missed it on single acceptors. A level in the gap is never negative, so the tally of signs says nothing here."], "members": [{"member": "H", "note": "A hydrogen-like model gives it in each method.", "r²SCAN+rVV10": 0.01, "HSE06": 0.01, "DD-RSH-CAM": 0.01}, {"member": "C", "note": "None is counted, though there may be one, in r²SCAN+rVV10 and HSE06. It isn't settled in DD-RSH-CAM."}, {"member": "N", "note": "None was found in each method."}, {"member": "F", "note": "A hydrogen-like model gives it in each method.", "r²SCAN+rVV10": 0.01, "HSE06": 0.01, "DD-RSH-CAM": 0.01}, {"member": "Si", "note": "None is counted, though there may be one, in each method."}, {"member": "P", "note": "None was found in each method."}, {"member": "S", "note": "None was found in each method."}, {"member": "Cl", "note": "A hydrogen-like model gives it in each method.", "r²SCAN+rVV10": 0.01, "HSE06": 0.01, "DD-RSH-CAM": 0.01}, {"member": "As", "note": "None was found in r²SCAN+rVV10. None is counted, though there may be one, in HSE06. It isn't settled in DD-RSH-CAM."}, {"member": "Br", "note": "A hydrogen-like model gives it in each method.", "r²SCAN+rVV10": 0.01, "HSE06": 0.01, "DD-RSH-CAM": 0.01}], "agreement": {"margin": 0.05, "all methods": {"on_each_member's_sign": {"agree": 0, "disagree": 0, "too_close_to_tell": 4}, "on_each_pair's_order": {"agree": 0, "disagree": 0, "too_close_to_tell": 6}}, "HSE06 against r²SCAN+rVV10": {"on_each_member's_sign": {"agree": 0, "disagree": 0, "too_close_to_tell": 4}, "on_each_pair's_order": {"agree": 0, "disagree": 0, "too_close_to_tell": 6}, "mean_difference": 0.0, "mean_absolute_difference_as_percent_of_the_mean_size": null, "mean_absolute_difference_in_changes_between_members_as_percent_of_their_mean_size": null}, "DD-RSH-CAM against r²SCAN+rVV10": {"on_each_member's_sign": {"agree": 0, "disagree": 0, "too_close_to_tell": 4}, "on_each_pair's_order": {"agree": 0, "disagree": 0, "too_close_to_tell": 6}, "mean_difference": 0.0, "mean_absolute_difference_as_percent_of_the_mean_size": null, "mean_absolute_difference_in_changes_between_members_as_percent_of_their_mean_size": null}}}, {"quantity": "the acceptor level, at which it turns negative, in eV above the valence-band top", "methods_and_checks": ["Each member is one guest atom in a supercell at one k-point, corrected for the cell's size, and usually by a larger cell in r²SCAN, which in narrow gaps has four. With VASP its structures were searched for in PBEsol and relaxed in r²SCAN, with rVV10 where that is named. The hybrids HSE06 and DD-RSH-CAM, in our DFT code, start mainly from those and from each other's, and r²SCAN's levels are set against HSE06's band edges, so the three aren't independent. Spin–orbit coupling is left out. Where an element has several sites, members may be on different ones. A value that isn't settled is left out, and the members' own records have further doubts. On 104 measured levels r²SCAN was 14% of the gap off on average, which passed our mark. It missed on 3d metals on a site and in Ge. On 105 measured levels HSE06 was 13% of the gap off on average, which passed our mark. It missed on 3d metals on a site, on interstitials and in Ge. On 98 measured levels DD-RSH-CAM was 16% of the gap off on average, which passed our mark. It missed on 3d metals on a site, on interstitials, in Ge, on single acceptors, on interstitial hydrogen and on 3d metals. The tests of the method as it's run here weren't blind: the calculation, and our rules for which values count, were refined after results on those cases had been seen, though nothing was fitted to them. In earlier blind tests against measurement, all three passed our mark on hydrogen and missed it on single donors, and r²SCAN passed it on 3d metals and missed it on single acceptors. A level in the gap is never negative, so the tally of signs says nothing here."], "members": [{"member": "H", "note": "None is counted, though there may be one, in each method."}, {"member": "N", "note": "A hydrogen-like model gives it in each method.", "r²SCAN+rVV10": 0.11, "HSE06": 0.11, "DD-RSH-CAM": 0.11}, {"member": "F", "note": "None was found in each method."}, {"member": "Si", "note": "It is (0/−2) in HSE06 and DD-RSH-CAM. None is counted, though there may be one, in r²SCAN+rVV10.", "HSE06": 0.32, "DD-RSH-CAM": 0.36}, {"member": "P", "note": "A hydrogen-like model gives it in each method.", "r²SCAN+rVV10": 0.11, "HSE06": 0.11, "DD-RSH-CAM": 0.11}, {"member": "S", "note": "None was found in each method."}, {"member": "Cl", "note": "None is counted, though there may be one, in each method."}, {"member": "As", "note": "A hydrogen-like model gives it in r²SCAN+rVV10 and HSE06. It isn't settled in DD-RSH-CAM.", "r²SCAN+rVV10": 0.11, "HSE06": 0.11}, {"member": "Br", "note": "None was found in each method."}], "agreement": {"margin": 0.05, "all methods": {"on_each_member's_sign": {"agree": 4, "disagree": 0}, "on_each_pair's_order": {"agree": 2, "disagree": 0, "too_close_to_tell": 3}}, "r²SCAN+rVV10 against HSE06": {"on_each_member's_sign": {"agree": 3, "disagree": 0}, "on_each_pair's_order": {"agree": 0, "disagree": 0, "too_close_to_tell": 3}, "mean_difference": 0.0, "mean_absolute_difference_as_percent_of_the_mean_size": 0.0, "mean_absolute_difference_in_changes_between_members_as_percent_of_their_mean_size": null}, "DD-RSH-CAM against HSE06": {"on_each_member's_sign": {"agree": 3, "disagree": 0}, "on_each_pair's_order": {"agree": 2, "disagree": 0, "too_close_to_tell": 1}, "mean_difference": 0.0133, "mean_absolute_difference_as_percent_of_the_mean_size": 7.4, "mean_absolute_difference_in_changes_between_members_as_percent_of_their_mean_size": 19.0}}}, {"quantity": "formation energy from the elements at 0 K, with the Fermi level in mid-gap, in eV", "methods_and_checks": ["The guest comes from its element at 0 K, and any atom that it replaces returns to its own, so no compound limits their chemical potentials. The Fermi level is in the middle of HSE06's gap, and each method has its own lowest charge there. The elements have r²SCAN's structures and magnetic orders in each method, but for weak moments and moves worth under 0.05 eV, and any change that r²SCAN found in a larger supercell is added in each. Unless it's noted otherwise, the r²SCAN and rev-vdW-DF2 values are VASP's, shifted by our DFT code's difference from it on single points in r²SCAN. The HSE06 value comes from the same code and supercells as its levels, with no dispersion forces. The rev-vdW-DF2 value comes from single points in VASP on r²SCAN's structures and spins, at each charge within 0.5 eV of the lowest in r²SCAN. HSE06's and rev-vdW-DF2's formation energies haven't been checked against measurements."], "members": [{"member": "H", "r²SCAN+rVV10": 3.96, "HSE06": 3.61, "rev-vdW-DF2": 3.79}, {"member": "B", "r²SCAN+rVV10": 6.51, "rev-vdW-DF2": 6.37}, {"member": "C", "r²SCAN+rVV10": 6.32, "rev-vdW-DF2": 6.25}, {"member": "N", "r²SCAN+rVV10": 3.28, "HSE06": 3.23, "rev-vdW-DF2": 3.28}, {"member": "F", "r²SCAN+rVV10": -0.32, "HSE06": -0.36, "rev-vdW-DF2": -0.21}, {"member": "Si", "r²SCAN+rVV10": 6.81, "HSE06": 6.54, "rev-vdW-DF2": 6.54}, {"member": "P", "r²SCAN+rVV10": 5.03, "HSE06": 4.56, "rev-vdW-DF2": 4.97}, {"member": "S", "r²SCAN+rVV10": 3.42, "HSE06": 3.21, "rev-vdW-DF2": 3.47}, {"member": "Cl", "r²SCAN+rVV10": 3.36, "HSE06": 3.41, "rev-vdW-DF2": 3.36}, {"member": "As", "r²SCAN+rVV10": 5.36, "HSE06": 4.98, "rev-vdW-DF2": 5.43}, {"member": "Br", "r²SCAN+rVV10": 4.49, "HSE06": 4.22, "rev-vdW-DF2": 4.71}], "agreement": {"margin": 0.1, "all methods": {"on_each_member's_sign": {"agree": 11, "disagree": 0}, "on_each_pair's_order": {"agree": 52, "disagree": 1, "too_close_to_tell": 2}}, "rev-vdW-DF2 against r²SCAN+rVV10": {"on_each_member's_sign": {"agree": 11, "disagree": 0}, "on_each_pair's_order": {"agree": 53, "disagree": 0, "too_close_to_tell": 2}, "mean_difference": -0.0236, "mean_absolute_difference_as_percent_of_the_mean_size": 2.4, "mean_absolute_difference_in_changes_between_members_as_percent_of_their_mean_size": 7.2}, "HSE06 against r²SCAN+rVV10": {"on_each_member's_sign": {"agree": 9, "disagree": 0}, "on_each_pair's_order": {"agree": 33, "disagree": 0, "too_close_to_tell": 3}, "mean_difference": -0.221, "mean_absolute_difference_as_percent_of_the_mean_size": 5.8, "mean_absolute_difference_in_changes_between_members_as_percent_of_their_mean_size": 9.6}}}, {"quantity": "its charge with the Fermi level in mid-gap", "methods_and_checks": ["Each member is one guest atom in a supercell at one k-point, corrected for the cell's size, and usually by a larger cell in r²SCAN, which in narrow gaps has four. With VASP its structures were searched for in PBEsol and relaxed in r²SCAN, with rVV10 where that is named. The hybrids HSE06 and DD-RSH-CAM, in our DFT code, start mainly from those and from each other's, and r²SCAN's levels are set against HSE06's band edges, so the three aren't independent. Spin–orbit coupling is left out. Where an element has several sites, members may be on different ones. A value that isn't settled is left out, and the members' own records have further doubts. On 104 measured levels r²SCAN was 14% of the gap off on average, which passed our mark. It missed on 3d metals on a site and in Ge. On 105 measured levels HSE06 was 13% of the gap off on average, which passed our mark. It missed on 3d metals on a site, on interstitials and in Ge. On 98 measured levels DD-RSH-CAM was 16% of the gap off on average, which passed our mark. It missed on 3d metals on a site, on interstitials, in Ge, on single acceptors, on interstitial hydrogen and on 3d metals. The tests of the method as it's run here weren't blind: the calculation, and our rules for which values count, were refined after results on those cases had been seen, though nothing was fitted to them. In earlier blind tests against measurement, all three passed our mark on hydrogen and missed it on single donors, and r²SCAN passed it on 3d metals and missed it on single acceptors. In the tallies, a charge of 0 or two equal charges count as too close to tell."], "members": [{"member": "H", "r²SCAN+rVV10": 1.0, "HSE06": 1.0, "DD-RSH-CAM": 1.0}, {"member": "B", "r²SCAN+rVV10": 2.0}, {"member": "C", "r²SCAN+rVV10": -1.0}, {"member": "N", "r²SCAN+rVV10": -1.0, "HSE06": -1.0, "DD-RSH-CAM": -1.0}, {"member": "F", "r²SCAN+rVV10": 1.0, "HSE06": 1.0, "DD-RSH-CAM": 1.0}, {"member": "Si", "r²SCAN+rVV10": 0.0, "HSE06": 0.0, "DD-RSH-CAM": 0.0}, {"member": "P", "r²SCAN+rVV10": -1.0, "HSE06": -1.0, "DD-RSH-CAM": -1.0}, {"member": "S", "r²SCAN+rVV10": 0.0, "HSE06": 0.0, "DD-RSH-CAM": 0.0}, {"member": "Cl", "r²SCAN+rVV10": 1.0, "HSE06": 1.0, "DD-RSH-CAM": 1.0}, {"member": "As", "r²SCAN+rVV10": -1.0, "HSE06": -1.0}, {"member": "Br", "r²SCAN+rVV10": 1.0, "HSE06": 1.0, "DD-RSH-CAM": 1.0}], "agreement": {"all methods": {"on_each_member's_sign": {"agree": 7, "disagree": 0, "too_close_to_tell": 2}, "on_each_pair's_order": {"agree": 26, "disagree": 0, "too_close_to_tell": 10}}, "HSE06 against r²SCAN+rVV10": {"on_each_member's_sign": {"agree": 7, "disagree": 0, "too_close_to_tell": 2}, "on_each_pair's_order": {"agree": 26, "disagree": 0, "too_close_to_tell": 10}, "mean_difference": 0.0, "mean_absolute_difference_as_percent_of_the_mean_size": 0.0, "mean_absolute_difference_in_changes_between_members_as_percent_of_their_mean_size": 0.0}, "DD-RSH-CAM against r²SCAN+rVV10": {"on_each_member's_sign": {"agree": 6, "disagree": 0, "too_close_to_tell": 2}, "on_each_pair's_order": {"agree": 20, "disagree": 0, "too_close_to_tell": 8}, "mean_difference": 0.0, "mean_absolute_difference_as_percent_of_the_mean_size": 0.0, "mean_absolute_difference_in_changes_between_members_as_percent_of_their_mean_size": 0.0}}}, {"quantity": "the distance from the guest to its nearest atom at that charge, in Å", "methods_and_checks": ["It is VASP's, in the first supercell, after a search in PBEsol, and wasn't checked against measurement. Each functional relaxes from the last one's structure, and stops once it's predicted to gain under 8 meV more (16 in r²SCAN, after its first step), so distances may be a few hundredths of an Å off its own minimum, or still the last one's."], "members": [{"member": "H", "r²SCAN+rVV10": 2.23}, {"member": "B", "r²SCAN+rVV10": 1.32}, {"member": "C", "r²SCAN+rVV10": 2.16}, {"member": "N", "r²SCAN+rVV10": 2.16}, {"member": "F", "r²SCAN+rVV10": 2.35}, {"member": "Si", "r²SCAN+rVV10": 1.77}, {"member": "P", "r²SCAN+rVV10": 2.49}, {"member": "S", "r²SCAN+rVV10": 2.48}, {"member": "Cl", "r²SCAN+rVV10": 2.54}, {"member": "As", "r²SCAN+rVV10": 2.57}, {"member": "Br", "r²SCAN+rVV10": 2.68}]}]}